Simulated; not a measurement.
{"formula": "Nb2RuPtSn2", "space_group": "I-42d", "property": "surface energy and band edges", "of": {"face": "(1 1 0)", "termination": "Nb2RuPtSn2, with Nb2RuPtSn2 at 2.20 Å beneath it as cut"}, "method": {"name": "r²SCAN on a slab, with HSE06 for the band edges that are marked so", "program": "dft", "known_error": "In our tests on ten faces, ionisation energies were on average 0.4 eV off in HSE06 and 0.8 in r²SCAN, and up to 1.1 and 1.7 too low (MgO), and seven faces' affinities 0.3 and 0.4 eV off on average, and up to 0.9 and 1.2; the surface energy is untested."}, "notes": ["The band edges given are the crystal's own.", "The surface stress is rough: in our test on one face of a metal, it went from 0.8 to 1.9 N/m with the mesh and the thickness.", "The slab is bare and stoichiometric. A learned potential (PET-OMat) chose its cut and starting positions, from which r²SCAN relaxed it, with its middle held. A reconstruction may have been missed.", "The values leave out spin–orbit coupling.", "The remaining notes are on the crystal's structure and ground state.", "In an intermetallic compound, boride, carbide or silicide of a transition metal, the gap in r²SCAN can be too wide as well as too narrow."], "caution": "Some of these results are doubtful; see the notes after them.", "structure": {"cell": {"a": 6.215, "c": 12.394}, "sites": [["Nb", "8d", 0.241, 0.25, 0.125], ["Ru", "4a", 0, 0, 0], ["Pt", "4b", 0, 0, 0.5], ["Sn", "8d", 0.7531, 0.25, 0.125]], "relaxed_in": "r²SCAN", "starting_structure": "a calculated one from the Open Quantum Materials Database", "slab": {"atoms": 60, "thickness_A": 22.0, "surface_cell": {"a": 7.6, "b": 7.6, "gamma": 109.3}}}, "values": {"surface_energy_J_per_m2": 2.06, "ionisation_energy_eV": 4.69, "electron_affinity_eV": 3.93, "ionisation_energy_hse06_eV": 4.75, "electron_affinity_hse06_eV": 3.6, "work_function_eV": 4.4, "gap_at_face_eV": 0.0, "tensile_surface_stress_averaged_over_directions_N_per_m": 2.1, "outer_atoms_move_out_from_slab_middle_A": {"Nb": -0.15, "Sn": 0.22, "Pt": -0.14, "Ru": -0.14}}, "ground_state": {"method": "r²SCAN", "program": "dft", "energy_above_hull_meV_per_atom": 0, "magnetic_order": "none"}, "notes_on_the_results": {"notes": ["The face has states of its own at the Fermi level. Moments or a larger reconstruction could open a gap and lower the energy.", "The band edges in HSE06 rest on its gap for the crystal, of 1.15 eV. In our tests on eight semiconductors of Ru or Ir, HSE06's gaps were 0.3 eV wider than measured on average, and r²SCAN's were the nearer in six.", "HSE06 was run on a mesh that is coarse for a slab with no gap, so its band edges are less sure.", "The cut breaks 14.7 Nb–Sn (3.03 to 3.18 Å), 3.7 Nb–Pt (2.72 Å), 3.7 Nb–Ru (2.66 Å), 3.7 Pt–Sn (2.70 Å) and 3.7 Ru–Sn (2.68 Å) bonds per nm², for the two new faces together."]}, "run_times": {"this_property": ["The learned potential PET-OMat, first guess at the structure, which DFT may not use (12 atoms): 6 s on 4 vCPUs (AMD EPYC).", "The learned potential PET-OMat, screening and relaxations of candidate slabs, 4 runs (at most 128 atoms): from 33 s (1 face) to 4.7 min (12 faces) on 16 vCPUs (AMD EPYC), summing to 7.2 min.", "r²SCAN relaxation in a fixed cell, 18 runs (cell with vacuum): from 31 s (24 atoms, 16 k-points, 9 steps) to 6.6 min (72 atoms, 20 k-points, 6 steps) on 16 vCPUs, summing to 41 min.", "r²SCAN single point, 33 runs: from 22 s (48 atoms, 8 k-points, cell with vacuum) to 7.3 min (72 atoms, 45 k-points, cell with vacuum) on 16 vCPUs, summing to 84 min.", "r²SCAN single point, 3 runs: from 51 s (24 atoms, 16 k-points, cell with vacuum) to 59 s (12 atoms, 140 k-points) on 4 vCPUs (Intel Xeon), summing to 2.8 min.", "r²SCAN single point with band energies (60 atoms, 64 k-points, bands at 20 k-points, cell with vacuum): 11 min on 16 vCPUs (Intel Xeon).", "r²SCAN single point with band energies (12 atoms, 75 k-points, bands at 1 k-point): 14 s on 4 vCPUs (Intel Xeon).", "HSE06 single point with band energies (12 atoms, 75 k-points, bands at 3 k-points): 87 s on 16 vCPUs (Intel Xeon).", "HSE06 single point, 6 runs (cell with vacuum): from 3.7 min (36 atoms, 9 k-points) to 20 min (48 atoms, 8 k-points) on 16 vCPUs (Intel Xeon), summing to 50 min.", "Together these used 52 vCPU-hours.", "These runs were for 6 cuts of its faces together."]}}